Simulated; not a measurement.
{"formula": "Sr2Pt2In", "space_group": "C2/c", "property": "Bader charges", "method": {"name": "r²SCAN, with Bader's analysis of the density", "program": "our DFT code", "known_error": "In our tests on over 100 crystals, our DFT code's and VASP's mean charges of an element differed by 0.01 e in the median, and by about 0.3 e at most, in perchlorates, where our DFT code's match a calculation with all the electrons."}, "notes": ["A Bader charge is not an oxidation state: in a salt it's usually smaller, and in an alloy it also counts how the atoms share the space.", "Our own script averages the atoms' charges, and gives any maximum of the density on a bond between two like atoms of a non-metal or metalloid to those atoms.", "Electrons between the atoms, as in an electride, count as an atom's unless the density has a maximum there.", "The values leave out spin–orbit coupling."], "values": {"mean_charges_e": {"Sr": 1.35, "Pt": -1.33, "In": -0.05}, "mean_basin_volumes_Å3": {"Sr": 19.4, "Pt": 30.0, "In": 27.1}}, "structure": {"cell": {"a": 10.351, "b": 6.016, "c": 8.311, "beta": 103.2}, "sites": [["Sr", "8f", 0.1478, 0.1429, 0.1468], ["Pt", "8f", 0.1376, 0.3615, 0.502], ["In", "4e", 0, 0.6327, 0.25]], "relaxed_in": "r²SCAN", "starting_structure": "a measured one from the Crystallography Open Database"}, "ground_state": {"method": "r²SCAN", "program": "our DFT code", "energy_above_hull_meV_per_atom": 0, "magnetic_order": "none"}, "run_times": {"this_property": ["Our DFT code, r²SCAN single point with Bader charges (10 atoms, 384 k-points): 13 s on 16 vCPUs (AMD EPYC)."]}}